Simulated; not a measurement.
{"material": "GaN with In on 41.7% of the cation sites, stress-free", "wanted": "its permittivity, stiffness and piezoelectric constants", "series": ["GaN with 20 X on cation sites, in a cell of 48 formula units, stress-free: the element X changes", "GaN with n In on cation sites, in a cell of 48 formula units, stress-free: the number n changes"], "method": "Plane-wave PAW DFT in our DFT code, at 0 K, in a neutral periodic cell of 48 formula units, Ga28In20N48, with a smooth cutoff centred at 570 eV (510 in HSE06). Structures were searched with the learned potential PET-MAD, and relaxed on the forces of r²SCAN+rVV10. The cations are in one fixed quasi-random arrangement. The cell's a and c are relaxed, and it keeps its hexagonal shape. Values in r²SCAN, PBEsol, LDA and HSE06 are each relaxed again in that functional, on its own lattice. Gaps are between the last filled and the first empty level on four k-points that include Γ, after a search for lower electronic states. Optical permittivities and Born charges are by perturbation theory, on k-points that our DFT code refines. The ions' harmonic response, the stiffness and the Berry phases are by finite differences on a shifted 2×2×2 k-mesh, and in HSE06 on those four points.", "definitions": "Permittivities are relative and at fixed strain, stiffnesses are at fixed field, and piezoelectric constants are the proper ones. All are those of one domain, with no part from moving walls, hopping defects or a change of phase. Axis 3 is c, from a cation to the anion that it bonds along c, and the tensors are averaged about it. d33f = e33/C33 and e31f = e31 − e33·C13/C33 are a clamped film's, kt² = e33²/(e33² + ε₀·ε33·C33), and the sound speed is the longitudinal one at open circuit. The effective polar frequency is that at which one vibration with all the Born charges' strength would give the ions' part of the permittivity. The shifts are means along axis 3, for a field or a strain along it, and linearity is tested only there. Coordinations are Hoppe's effective ones.", "known_errors": ["Mean errors of r²SCAN+rVV10 against measurements at room temperature, with marks that were set beforehand: undoped wurtzites' stiffness, 5% on 15 values (mark 10%); undoped wurtzites' piezoelectric constants, 17% on 6 values (mark 20%); undoped wurtzites' static permittivity, 8% on 5 values (mark 15%); d33 in wurtzite alloys other than AlScN, 57% on 4 values (mark 30%), which misses; their gain in d33, 37% on 6 changes with doping (mark 50%); wurtzites' optical permittivity, 12% on 11 values (mark 10%) and 37% on 5 changes with doping (mark 50%), which misses.", "For GaN alone, the sizes were off by these amounts: static permittivity +0 to +1% (2 values); stiffness −2 to +5% (5 values); optical permittivity +1% (1 value).", "Most alloys' measured values are films' or resonators', and laboratories differ by up to about half, so that error may not all be the method's. Strained films, GaN's piezoelectric constants and hosts other than AlN, GaN and ZnO weren't checked against measurements.", "Against denser k-meshes, in three alloys, the semilocal permittivities, stiffnesses and e33 moved by 0.2% at most, and the shears' e by under 2%.", "In 8 polar cells VASP, along our DFT code's patterns of shifts, differed on average by 12.6% in the ions' part of ε33, 1.2% in e33 and 0.3% in C33.", "In 12 nitride alloys, the standard deviation between two or three quasi-random arrangements was 0 to 8% in e33, 1 to 12% in d33f and 0 to 5% in ε33."], "phases": {"wurtzite": {"static_permittivity_33": {"r²SCAN+rVV10": 12.18, "r²SCAN": 12.29, "PBEsol": 13.27, "LDA": 12.54, "HSE06": 11.53}, "static_permittivity_11": {"r²SCAN+rVV10": 11.03, "r²SCAN": 11.11, "PBEsol": 12.02, "LDA": 11.4, "HSE06": 10.38}, "optical_permittivity_33": {"r²SCAN+rVV10": 6.6, "r²SCAN": 6.59, "PBEsol": 7.48, "LDA": 7.08, "HSE06": 5.91}, "optical_permittivity_11": {"r²SCAN+rVV10": 6.39, "r²SCAN": 6.38, "PBEsol": 7.25, "LDA": 6.86, "HSE06": 5.73}, "e33_C_per_m2": {"r²SCAN+rVV10": 1.02, "r²SCAN": 0.95, "PBEsol": 0.95, "LDA": 1.01, "HSE06": 0.95}, "e31_C_per_m2": {"r²SCAN+rVV10": -0.52, "r²SCAN": -0.49, "PBEsol": -0.5, "LDA": -0.54, "HSE06": -0.48}, "e15_C_per_m2": {"r²SCAN+rVV10": -0.38, "r²SCAN": -0.34, "PBEsol": -0.35, "LDA": -0.38, "HSE06": -0.34}, "d33_pm_per_V": {"r²SCAN+rVV10": 4.8, "r²SCAN": 4.4, "PBEsol": 4.7, "LDA": 4.7, "HSE06": 4.3}, "d31_pm_per_V": {"r²SCAN+rVV10": -2.4, "r²SCAN": -2.2, "PBEsol": -2.4, "LDA": -2.4, "HSE06": -2.2}, "d15_pm_per_V": {"r²SCAN+rVV10": -5.3, "r²SCAN": -4.7, "PBEsol": -5.1, "LDA": -5.3, "HSE06": -4.5}, "d33f_pm_per_V": {"r²SCAN+rVV10": 3.24, "r²SCAN": 3.05, "PBEsol": 3.16, "LDA": 3.15, "HSE06": 3.0}, "e31f_C_per_m2": {"r²SCAN+rVV10": -0.85, "r²SCAN": -0.78, "PBEsol": -0.8, "LDA": -0.86, "HSE06": -0.77}, "thickness_coupling_kt2_percent": {"r²SCAN+rVV10": 3.0, "r²SCAN": 2.6, "PBEsol": 2.5, "LDA": 2.8, "HSE06": 2.7}, "C33_GPa": {"r²SCAN+rVV10": 314, "r²SCAN": 310, "PBEsol": 299, "LDA": 321, "HSE06": 317}, "C11_GPa": {"r²SCAN+rVV10": 290, "r²SCAN": 287, "PBEsol": 275, "LDA": 293, "HSE06": 296}, "C12_GPa": {"r²SCAN+rVV10": 125, "r²SCAN": 121, "PBEsol": 117, "LDA": 127, "HSE06": 122}, "C13_GPa": {"r²SCAN+rVV10": 100, "r²SCAN": 96, "PBEsol": 93, "LDA": 101, "HSE06": 97}, "C44_GPa": {"r²SCAN+rVV10": 72, "r²SCAN": 73, "PBEsol": 69, "LDA": 72, "HSE06": 77}, "sound_speed_along_c_km_per_s": {"r²SCAN+rVV10": 7.0, "r²SCAN": 6.97, "PBEsol": 6.84, "LDA": 7.0, "HSE06": 7.04}, "gap_eV": {"r²SCAN+rVV10": 1.09, "r²SCAN": 1.09, "PBEsol": 0.71, "LDA": 0.87, "HSE06": 1.88}, "lattice_constants_A": {"r²SCAN+rVV10": [3.325, 5.395], "r²SCAN": [3.334, 5.408], "PBEsol": [3.328, 5.404], "LDA": [3.297, 5.358], "HSE06": [3.33, 5.395]}, "what_explains_them_in_r²SCAN+rVV10": {"c_over_a": 1.623, "mean_u": 0.3775, "least_and_most_buckling_of_a_column_A": [0.53, 0.76], "volume_per_cation_site_A3": 25.83, "density_g_per_cm3": 6.591, "by_element": {"Ga": {"coordination": 4.0, "bond_A": 1.965, "bader_charge_e": 1.65, "born_charge_11_33_e": [2.7, 2.84], "shift_against_N_pm_per_MV_per_cm": 0.25, "shift_against_N_pm_per_percent_of_strain": 0.75}, "In": {"coordination": 4.0, "bond_A": 2.133, "bader_charge_e": 1.56, "born_charge_11_33_e": [2.8, 2.96], "shift_against_N_pm_per_MV_per_cm": 0.31, "shift_against_N_pm_per_percent_of_strain": 1.41}, "N": {"coordination": 3.8, "bond_A": 2.016, "bader_charge_e": -1.62, "born_charge_11_33_e": [-2.74, -2.89]}}, "largest_shear_stress_that_the_held_shape_leaves_GPa": 0.3, "effective_polar_frequency_11_33_per_cm": [508, 488], "ions'_part_of_the_permittivity_33": {"linear": 5.58, "between fields of ±1 MV/cm": 5.58}, "with_the_ions_clamped": {"e33_C_per_m2": -0.84, "C33_GPa": 391}, "ions'_part_of_e33_C_per_m2": {"linear": 1.86, "between strains of ±0.5%": 1.86}}}}, "changes": {"from": "GaN, stress-free", "the wurtzite phase's static permittivity along c": {"r²SCAN+rVV10": 1.64, "r²SCAN": 1.66, "PBEsol": 2.08, "LDA": 1.84, "HSE06": 1.25, "methods_agree_on_the_sign": "yes"}, "the wurtzite phase's e33, in C/m²": {"r²SCAN+rVV10": 0.23, "r²SCAN": 0.22, "PBEsol": 0.2, "LDA": 0.2, "HSE06": 0.18, "methods_agree_on_the_sign": "yes"}, "the wurtzite phase's d33 with its plane clamped, in pm/V": {"r²SCAN+rVV10": 1.28, "r²SCAN": 1.23, "PBEsol": 1.2, "LDA": 1.17, "HSE06": 1.08, "methods_agree_on_the_sign": "yes"}, "the wurtzite phase's thickness coupling kt², in %": {"r²SCAN+rVV10": 1.4, "r²SCAN": 1.2, "PBEsol": 1.0, "LDA": 1.1, "HSE06": 1.1, "methods_agree_on_the_sign": "yes"}, "the wurtzite phase's C33, in GPa": {"r²SCAN+rVV10": -90, "r²SCAN": -89, "PBEsol": -83, "LDA": -88, "HSE06": -84, "methods_agree_on_the_sign": "yes"}}, "r²SCAN+rVV10_structure_of_the_wurtzite_phase": {"cell_A": [[9.975, 0.0, 0.0], [0.0, 11.518, 0.0], [0.0, 0.0, 10.79]], "fractional_positions": {"Ga": "0.9972 0.0051 0.9939; 0.1630 0.2443 0.9954; 0.9936 0.0039 0.5029; 0.1570 0.2504 0.5044; 0.9955 0.1665 0.7495; 0.1572 0.4122 0.7481; 0.9975 0.6710 0.2583; 0.1599 0.9213 0.2511; 0.9927 0.4974 0.5076; 0.9943 0.6666 0.7448; 0.1586 0.9197 0.7501; 0.3317 0.1692 0.2547; 0.5041 0.4133 0.2546; 0.5075 0.2496 0.4976; 0.5046 0.7504 0.9962; 0.5050 0.9207 0.2510; 0.5056 0.9148 0.7503; 0.8335 0.2503 0.9877; 0.6744 0.0007 0.5031; 0.8347 0.2497 0.5101; 0.6729 0.1632 0.7429; 0.8331 0.4164 0.7476; 0.6659 0.4989 0.9964; 0.8379 0.9135 0.2554; 0.6759 0.4983 0.5043; 0.8343 0.7484 0.5032; 0.6742 0.6676 0.7515; 0.8374 0.9174 0.7430", "In": "0.0000 0.1614 0.2485; 0.1641 0.4126 0.2528; 0.9946 0.4948 0.9942; 0.1584 0.7571 0.0018; 0.1563 0.7553 0.4995; 0.3330 0.9980 0.0050; 0.5040 0.2505 0.0037; 0.3336 0.0049 0.4944; 0.3306 0.1639 0.7445; 0.5072 0.4149 0.7447; 0.3325 0.4960 0.0010; 0.3351 0.6729 0.2468; 0.3328 0.4923 0.4985; 0.5112 0.7538 0.5041; 0.3307 0.6709 0.7528; 0.6734 0.9985 0.9963; 0.6703 0.1639 0.2558; 0.8313 0.4179 0.2535; 0.8340 0.7523 0.9979; 0.6673 0.6673 0.2486", "N": "0.9965 0.9885 0.1784; 0.1761 0.2413 0.1775; 0.9946 0.1669 0.4490; 0.1475 0.4102 0.4497; 0.9985 0.0039 0.6854; 0.1510 0.2518 0.6850; 0.9979 0.1678 0.9345; 0.1643 0.4011 0.9299; 0.0001 0.5158 0.1909; 0.1533 0.7591 0.2020; 0.9859 0.6571 0.4402; 0.1496 0.9297 0.4307; 0.9967 0.5004 0.6912; 0.1502 0.7581 0.6974; 0.9991 0.6633 0.9220; 0.1537 0.9286 0.9300; 0.3337 0.0014 0.2074; 0.4914 0.2514 0.2021; 0.3304 0.1861 0.4391; 0.5193 0.4119 0.4388; 0.3332 0.9824 0.6937; 0.5131 0.2400 0.6777; 0.3253 0.1712 0.9404; 0.5111 0.4214 0.9388; 0.3455 0.4939 0.2006; 0.5033 0.7669 0.1783; 0.3346 0.6698 0.4448; 0.5165 0.9265 0.4315; 0.3191 0.4923 0.6966; 0.5156 0.7530 0.7003; 0.3402 0.6743 0.9514; 0.5024 0.9074 0.9302; 0.6734 0.9882 0.1948; 0.8343 0.2508 0.1688; 0.6740 0.1653 0.4540; 0.8340 0.4110 0.4530; 0.6701 0.9977 0.6875; 0.8343 0.2507 0.6916; 0.6767 0.1698 0.9244; 0.8187 0.4106 0.9293; 0.6549 0.4943 0.1782; 0.8448 0.7556 0.1963; 0.6817 0.6579 0.4458; 0.8354 0.9150 0.4417; 0.6814 0.5083 0.6848; 0.8338 0.7525 0.6874; 0.6596 0.6603 0.9355; 0.8480 0.9220 0.9224"}}, "run_times": ["one phase's search with PET-MAD, and its r²SCAN+rVV10 relaxations in our DFT code, 2 runs (96 atoms): 127 to 200 s each on 4 vCPUs (AMD EPYC).", "r²SCAN+rVV10 relaxations and responses to fields and strains, for 1 phase, in our DFT code (96 atoms): 131 s on one H200.", "the phases relaxed again in r²SCAN, in our DFT code, with steps from PET-MAD (96 atoms): 71 s on 4 vCPUs (AMD EPYC).", "r²SCAN relaxations and responses to fields and strains, for 1 phase, in our DFT code (96 atoms): 88 s on one H200.", "the phases relaxed again in PBEsol, in our DFT code, with steps from PET-MAD (96 atoms): 48 s on 4 vCPUs (AMD EPYC).", "PBEsol relaxations and responses to fields and strains, for 1 phase, in our DFT code (96 atoms): 77 s on one H200.", "the phases relaxed again in LDA, in our DFT code, with steps from PET-MAD (96 atoms): 67 s on 4 vCPUs (AMD EPYC).", "LDA relaxations and responses to fields and strains, for 1 phase, in our DFT code (96 atoms): 56 s on one H200.", "HSE06 relaxations and responses to fields and strains, for 1 phase, in our DFT code (96 atoms): 198 s on one H200."]}